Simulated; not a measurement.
{"formula": "NbAl3", "space_group": "I4/mmm", "property": "vacancy", "of": {"defect": "Nb vacancy", "charge": 0}, "method": {"name": "r²SCAN supercell, relaxed in a fixed cell", "program": "dft", "known_error": "In 25 pure metals the vacancy's energy was 0.3 eV from the measured one on average and up to 1.1 eV off; no alloy or metallic compound was checked, and of magnetic compounds only two oxides, whose O vacancies were 0.3 and 0.9 eV too high."}, "notes": ["It is in a supercell of 64 atoms that repeats every 10.8 Å.", "In the compound the chemical potential of Nb is at most its element's, and wherever it is lower, the vacancy costs less by as much."], "structure": {"cell": {"a": 3.834, "c": 8.577}, "sites": [["Nb", "2a", 0, 0, 0], ["Al", "2b", 0, 0, 0.5], ["Al", "4d", 0, 0.5, 0.25]], "relaxed_in": "r²SCAN", "starting_structure": "a calculated one from the Materials Project"}, "values": {"formation_energy_with_its_atom_put_in_its_element_eV": 2.84, "the_same_with_no_atom_moved_eV": 3.02, "element_as": "bcc Nb (space group Im-3m)", "change_of_net_moment_muB": 0.0}, "ground_state": {"method": "r²SCAN", "program": "dft", "energy_above_hull_meV_per_atom": 0, "magnetic_order": "none"}, "notes_on_the_results": {"notes": ["Relaxing moves the nearest atoms: 12 Al by between 0.11 Å inwards and 0.02 Å outwards.", "A learned potential (PET-OMat) gave DFT its first guess, and found no other low minimum by pushing the atoms around this vacancy."]}, "run_times": {"this_property": ["The learned potential PET-OMat, relaxations of a supercell with a vacancy (63 atoms, 1 defect position): 24 s on 16 vCPUs (AMD EPYC).", "r²SCAN relaxation in a fixed cell, 2 runs (16 k-points, 5 steps): 39 s (64 atoms) and 49 s (63 atoms) on 16 vCPUs (AMD EPYC).", "r²SCAN single point, 4 runs (63 atoms): from 7 s (16 k-points) to 30 s (16 k-points, spin-polarised) on 16 vCPUs (AMD EPYC), summing to 88 s.", "r²SCAN single point, 2 runs (4 atoms): 2 s (256 k-points) and 4 s (2,304 k-points) on 4 vCPUs (AMD EPYC).", "Together these used 54 vCPU-minutes.", "Its runs, timed or not, include those on the perfect crystal, but not any shared ones behind its element's energy."]}}